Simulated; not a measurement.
{"formula": "LuNiB4", "space_group": "Pbam", "property": "electric field gradients and quadrupole couplings", "method": {"name": "r²SCAN", "program": "our DFT code", "known_error": "In our tests on 74 crystals, 83 quadrupole couplings of various elements lay typically 10% from the measured ones, and within 25% four times in five, though small ones can be far off."}, "notes": ["The gradients are for atoms at rest. Vzz is the tensor's principal value of largest size. A coupling is the size of eQVzz/h, for the isotope's tabulated quadrupole moment Q (Stone, IAEA, INDC(NDS)-0833, 2021). A site's number counts its element's sites in the structure's order.", "Spin–orbit coupling is left out, which can move the gradients at and beside Lu. In our tests it moved some heavy elements' by next to nothing, and Bi's in Bi₂Se₃ by over half.", "The gradient at Ni is less sure than the known error says. In our repeats of gradients over 0.3 × 10²¹ V/m² that passed our other checks, our DFT code's and VASP's sizes differed by over a quarter at 17 of 48 sites of Ni and 12 of 44 of Ir, against 4% of all others."], "caution": "Some of these results are doubtful; see the notes after them.", "structure": {"cell": {"a": 5.837, "b": 11.321, "c": 3.337}, "sites": [["Lu", "4g", 0.1271, 0.1503, 0], ["Ni", "4g", 0.1338, 0.4117, 0], ["B", "4h", 0.0218, 0.6921, 0.5], ["B", "4h", 0.114, 0.5477, 0.5], ["B", "4h", 0.1364, 0.9672, 0.5], ["B", "4h", 0.2138, 0.8144, 0.5]], "relaxed_in": "r²SCAN", "starting_structure": "a calculated one from the Materials Project"}, "values": {"sites": {"Lu": {"Vzz_1e21_V_per_m2": 2.22, "asymmetry": 0.77, "isotope": "175Lu", "quadrupole_coupling_size_MHz": 187, "highest_NQR_line_MHz": 37.6}, "Ni": {"Vzz_1e21_V_per_m2": 3.14, "asymmetry": 0.26, "isotope": "61Ni", "quadrupole_coupling_size_MHz": 12.3, "highest_NQR_line_MHz": 6.21}, "B1": {"Vzz_1e21_V_per_m2": 1.08, "asymmetry": 0.47, "Vzz_axis": "along c", "isotope": "11B", "quadrupole_coupling_size_MHz": 1.06, "highest_NQR_line_MHz": 0.548}, "B2": {"Vzz_1e21_V_per_m2": 1.45, "asymmetry": 0.07, "Vzz_axis": "along c", "isotope": "11B", "quadrupole_coupling_size_MHz": 1.43, "highest_NQR_line_MHz": 0.714}, "B3": {"Vzz_1e21_V_per_m2": 1.13, "asymmetry": 0.34, "Vzz_axis": "along c", "isotope": "11B", "quadrupole_coupling_size_MHz": 1.11, "highest_NQR_line_MHz": 0.566}, "B4": {"Vzz_1e21_V_per_m2": 1.03, "asymmetry": 0.16, "Vzz_axis": "along c", "isotope": "11B", "quadrupole_coupling_size_MHz": 1.01, "highest_NQR_line_MHz": 0.508}}}, "ground_state": {"method": "r²SCAN", "program": "our DFT code", "energy_above_hull_meV_per_atom": 0, "magnetic_order": "none"}, "notes_on_the_results": {"notes": ["By Löwdin's projections, B1's p orbital along the axis of Vzz holds 0.85 electrons, and the two across it 0.89 each on average; B2's p orbital along the axis of Vzz holds 0.84 electrons, and the two across it 0.90 each on average; B3's p orbital along the axis of Vzz holds 0.84 electrons, and the two across it 0.89 each on average. These counts move charge from anions to cations, so they compare only between sites with like neighbours, and to about 0.03 electron. In our tests an imbalance of under 0.2 electron followed the gradient poorly.", "At Lu and Ni, a coarser mesh of k-points may change the gradient by up to a quarter, or by 0.04 × 10²¹ V/m² where it is small."]}, "run_times": {"this_property": ["Our DFT code, r²SCAN single point with electric field gradients, 2 runs (24 atoms): 18 s (396 k-points) and 28 s (832 k-points) on 16 vCPUs (AMD EPYC).", "Our DFT code, r²SCAN single point (24 atoms, 396 k-points): 25 s on 16 vCPUs (AMD EPYC).", "Together these used 19 vCPU-minutes."]}}